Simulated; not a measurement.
{"formula": "K2TiF6", "space_group": "P-3m1", "property": "lattice thermal conductivity", "of": {"temperature_K": 300}, "method": {"name": "the phonons' Boltzmann equation with three-phonon, four-phonon and isotope scattering, and wave-like tunnelling between branches, on forces from r²SCAN", "program": "The DFT code, phono3py 4.13 and FourPhonon 1.3, with our own scripts for the force constants", "known_error": "In our tests near 300 K, some in PBEsol, crystals that were too anharmonic for this method or had imaginary modes came out at 0.3 to 4 times the measured value."}, "notes": ["Wavevectors q are in the reciprocal axes of the conventional cell.", "The remaining notes are on the crystal's structure and ground state.", "The gap of a halide in r²SCAN is typically 25 to 35% too narrow, by our tests."], "caution": "Some of these results are doubtful; see the notes after them.", "values": {"conductivity_W_per_m_K": null}, "structure": {"cell": {"a": 5.7, "c": 4.603}, "sites": [["K", "2d", "1/3", "2/3", 0.2998], ["Ti", "1a", 0, 0, 0], ["F", "6i", 0.1576, 0.8424, 0.7735]], "relaxed_in": "r²SCAN", "starting_structure": "a measured one from the Crystallography Open Database"}, "ground_state": {"method": "r²SCAN", "program": "dft", "energy_above_hull_meV_per_atom": 0, "magnetic_order": "none"}, "notes_on_the_results": {"notes": ["The conductivity isn't settled, since at 300 K the calculated widths of its phonons are on average 8.6% of their frequencies, and we trust this perturbation theory only up to 8%. Without four-phonon scattering, whose calculated rates are unsure once they are so high, the mean width would be 4.2%. The fitted force constants give no imaginary phonon.", "The solution itself came to 0.94 W/(m K), as a mean over directions. That and the figures below may be far off, and count as no values. In our tests, crystals that were too anharmonic mostly came out at 0.4 to 0.9 times their measured conductivities, but CuI at 4 times. The force constants were fitted to the forces in 100 randomly displaced supercells, with Born charges found by perturbation theory with r²SCAN.", "By direction, the solution came to 0.93 W/(m K) in the plane of a and b, and 0.97 along c.", "The heat capacity is 2.47 MJ/(m³ K). In displacements as large as classical thermal motion's, the cubic forces are 21% of the harmonic ones. The strongest bonds set that figure, which says little of a loosely held atom. Over all the modes, most of which carry little heat, the phonons' widths are on average 8.6% of their frequencies, and would be 4.2% without four-phonon scattering. Four-phonon collisions make 30% of the scattering of those that carry the heat.", "Half of the heat is carried by phonons below 60 cm⁻¹, and nine tenths below 491, in a spectrum that reaches 679 and whose widest gap runs from 320 to 464. Half is carried by free paths of over 2.4 nm, in modes that hold 2.4% of the heat capacity. Half is carried by phonons that are faster than 2.1 km/s, and half by those that live longer than 1.2 ps. These medians follow whichever modes still carry the heat, so more scattering can raise them.", "By frequency, in steps of 100 cm⁻¹ from zero, the shares of the heat are 71, 13, 4, 1, 1, 4 and 6%. By branch, counted from the lowest at each wavevector, the first 6 carry 18, 27, 21, 2, 1 and 2%, and the other 21 together 29%.", "These are the 8 modes with the largest shares of the heat on this mesh of 1,053 wavevectors, each with its number of equivalent wavevectors, its frequency, speed and lifetime, and their joint share: branch 3 at q = (1/9, 0, 0), ×6, 34 cm⁻¹, 4.5 km/s, 5.6 ps, 6.1%; branch 2 at q = (1/9, 0, 0), ×6, 19 cm⁻¹, 2.5 km/s, 9.2 ps, 3.1%; branch 3 at q = (0, 0, 1/13), ×2, 23 cm⁻¹, 4.1 km/s, 11 ps, 2.5%; branch 3 at q = (0, 1/9, 1/13), ×6, 40 cm⁻¹, 4.1 km/s, 3.0 ps, 2.3%; branch 2 at q = (0, 1/9, 1/13), ×6, 22 cm⁻¹, 2.4 km/s, 6.7 ps, 1.7%; branch 3 at q = (1/9, 1/9, 1/13), ×12, 59 cm⁻¹, 3.7 km/s, 1.7 ps, 1.7%; branch 3 at q = (1/9, 0, 1/13), ×6, 38 cm⁻¹, 3.9 km/s, 2.4 ps, 1.6%; branch 2 at q = (1/9, 0, 1/13), ×6, 24 cm⁻¹, 2.5 km/s, 5.9 ps, 1.6%. The modes nearest Γ also stand for the longer waves that the mesh misses, so their shares, and those of the lowest frequencies, depend on the mesh. The four-phonon rates are sampled at random, so the lifetime and share of a mode that is scattered mostly that way can be far off.", "It would be 47% higher without four-phonon scattering, the same with one isotope of each element, and the same by relaxation times. Tunnelling between modes gives 31% of it, or 0.29 W/(m K), which is left out of the shares of the heat above. Our own correction for the longest sound waves, which phono3py's mesh samples poorly, gives 7% of the conductivity. In grains of 100 nm, whose walls scatter every phonon, it is 0.90 W/(m K), or 96% as much. That includes 0.29 W/(m K) of tunnelling, which was calculated again with the walls' scattering added to the modes' widths. Of the heat in those grains, tunnelling aside, half is carried below 64 cm⁻¹ and nine tenths below 539, and the lowest three branches carry 63%. With tunnelling, the conductivity within such a grain is 0.88 W/(m K) along a, 0.88 along b and 0.93 along c. Tunnelling isn't calculated again for the mean values without four-phonon scattering and with one isotope of each element, but is held at 0.29 W/(m K).", "By the fitted force constants, the lowest optical mode at Γ is 61 cm⁻¹, moving the atoms mostly perpendicular to c, with 100% of its kinetic energy on F; and the lowest mode of the waves that double the cell, at M, is 51 cm⁻¹, moving the atoms mostly along c, with 68% of its kinetic energy on F and 26% on Ti. A mode can be low because its atoms are heavy, so these shares needn't show which atom is held most loosely.", "At 300 K its phonons are strongly damped. Heat then also shifts their frequencies, which is left out, and can change the value by a third or more.", "A separate calculation of its harmonic spectrum, by frozen waves, found no imaginary mode at its own wavevectors."]}, "run_times": {"this_property": ["Drawing of randomly displaced supercells: 2 s on 4 vCPUs (AMD EPYC).", "r²SCAN single point, 86 runs: from 7 s (27 atoms, 12 k-points) to 27 s (45 atoms, 9 k-points) on 4 vCPUs (AMD EPYC), summing to 23 min.", "r²SCAN single point, 18 runs (45 atoms, 12 k-points): 8 to 17 s each on 16 vCPUs (AMD EPYC), summing to 3.2 min.", "r²SCAN DFPT permittivity and Born charges with their ground state (9 atoms, 80 k-points, further k-points of its own for the field's response): 16 s on 4 vCPUs (AMD EPYC).", "phono3py and FourPhonon, phonon Boltzmann transport with three-phonon scattering and randomly sampled four-phonon processes, after a fit of force constants to given forces (9 atoms, 1,053 three-phonon q-points): 3.7 min on 16 vCPUs (AMD EPYC).", "Together these used 3.4 vCPU-hours."]}}